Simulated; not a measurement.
{"formula": "In2Te2Se", "space_group": "Cc", "property": "point defect", "of": {"defect": "In vacancy", "site": ["In", "4a", 0, 0.0895, 0]}, "method": {"name": "HSE06 supercell at one k-point, with the atoms held where r²SCAN+rVV10 left them after a search in PBEsol, and corrected for its size", "program": "VASP 6.6.1, with our DFT code for the band gap and the permittivities, and pydefect 0.10.1 for the correction", "known_error": "This sort of defect wasn't checked systematically, but donors' levels deeper than 0.1 eV were 0.3 eV from measured ones on average, and anion vacancies' 0.5 eV."}, "notes": ["Charges from +1 to −3 were calculated, in a supercell of 50 atoms whose images lie 12.2 Å apart. There, at one mean-value k-point, away from Γ, VASP relaxed 38 defect structures with PBEsol, and then, with r²SCAN+rVV10, the best at each charge that the defect held. A relaxation stops, often at its first step in the second functional, once it is predicted to gain under 4 meV more in the first or 8 meV in the second, and that gain is counted. One that runs out of steps may have up to 50 meV left. The size correction (after Kumagai and Oba) uses a static permittivity of 10.8 to 15.1 by axis. Of two sites it is on the one that is lowest at a charge of −3, by 0.21 eV in PBEsol. Its other charges were started only there, and on another site its levels may differ.", "Only the nearest neighbours are listed, so longer bonds may be left out.", "The remaining notes are on the crystal's structure and ground state.", "The gap in r²SCAN+rVV10 is typically 20 to 30% too narrow, by our tests.", "With spin–orbit coupling a gap in r²SCAN+rVV10 is usually too narrow, so it needn't be nearer the real one than the gap without."], "caution": "Some of these results are doubtful; see the notes after them.", "structure": {"cell": {"a": 7.445, "b": 12.829, "c": 7.536, "beta": 109.44}, "sites": [["In", "4a", 0, 0.0895, 0], ["In", "4a", 0.046, 0.2575, 0.5094], ["Te", "4a", 0.1494, 0.2773, 0.9034], ["Te", "4a", 0.1939, 0.076, 0.3937], ["Se", "4a", 0.1397, 0.4185, 0.3629]], "relaxed_in": "r²SCAN+rVV10", "starting_structure": "a calculated one, made by putting other elements into a structure from the Materials Project or the Crystallography Open Database and relaxing it with the learned potential PET-OMat"}, "values": {"host_band_gap_eV": 1.69, "stable_charges": [1, -1, -3], "transition_levels": [{"charges": "+1/-1", "above_valence_band_eV": 0.57, "below_conduction_band_eV": 1.12}, {"charges": "-1/-3", "above_valence_band_eV": 1.54, "below_conduction_band_eV": 0.14}]}, "ground_state": {"method": "r²SCAN+rVV10", "program": "our DFT code", "energy_above_hull_meV_per_atom": 11, "magnetic_order": "none"}, "notes_on_the_results": {"notes": ["VASP then ran HSE06 on six of the defect's structures and on the perfect cell, with the atoms held. Those are the states that were stable in r²SCAN or might become so, and the hybrid hasn't tested any other charge. The valence-band top is the perfect cell's highest level, moved by r²SCAN's step from its k-point to the true top, and the gap of 1.7 eV is HSE06's by our DFT code. These values leave out spin–orbit coupling, which narrows the ground state's gap by 0.17 eV.", "As the Fermi level rises through the gap, the defect's charge goes from +1 to −1, then −3. (+1/−1) lies 0.57 eV above the valence-band top and 1.12 eV below the conduction-band bottom. It takes more than one electron at once (negative U), and there the charge 0 lies 0.29 eV higher. (−1/−3) lies 1.54 eV above the valence-band top and 0.14 eV below the conduction-band bottom. It takes more than one electron at once (negative U), and there the charge −2 lies 0.25 eV higher.", "Counting from the valence-band top, the study from r²SCAN+rVV10's energies, in the same gap, has (+1/−1) at 0.46 eV; (−1/−3) at 1.38 eV.", "At a charge of −3, its nearest Se (at first 2.54 Å away) moves about 0.45 Å outwards, and its 3 nearest Te (at first 2.84 Å away) move about 0.25 Å inwards. At a charge of −1, one Se atom nearby moves 1.2 Å towards the site, and then has 1 Te at 2.57 Å and 1 In at 2.61 Å. At a charge of +1, one Te atom nearby moves 1.4 Å towards the site, and then has 1 Te at 2.88 Å and 2 In at 2.90 Å, while one other Te atom moves 0.9 Å towards the site, and 4 atoms have between them formed 1 Se–Te bond of 2.57 Å and 1 Te–Te bond of 2.88 Å.", "At a charge of +1 at least one starting structure didn't settle, or rearranged the whole cell, and is left out. At a charge of −1 or above, the vacancy's holes can bond the anions around it in many ways. So further starting structures brought those anions together, or moved one towards the empty site. The most promising new structures, if any, were also relaxed in r²SCAN+rVV10, and count where it finds them clearly lower. A still lower one isn't ruled out. That near the conduction-band bottom, and at so high a charge, (−1/−3) may not lie in the gap at all, given the error of the correction for the cell's size."]}, "run_times": {"this_property": ["Our DFT code, r²SCAN single point, 2 runs (10 atoms): 18 s (3×3×3 k-mesh) and 29 s (5×5×5 k-mesh) on 4 vCPUs.", "Our DFT code, r²SCAN single point with band energies, 3 runs (10 atoms): from 8 s (3×3×3 k-mesh, bands at 5 k-points) to 52 s (3×3×3 k-mesh, bands at 76 k-points) on 4 vCPUs, summing to 79 s.", "Our DFT code, HSE06 single point with band energies (10 atoms, 60 k-points, bands at 3 k-points): 2.7 min on 32 vCPUs (Intel Xeon).", "Our DFT code, r²SCAN DFPT Γ-point phonons, permittivity and Born charges with their ground state (10 atoms, 84 k-points, 135-point k-mesh for the density and further k-points of its own for the field's response): 7.0 min on 4 vCPUs (AMD EPYC).", "pydefect, finite-size charge corrections, 50 runs: 2 to 4 s each on 4 vCPUs, summing to 2.0 min.", "Its runs, timed or not, include those on the perfect crystal, and the semilocal search for the defect's structures."]}}